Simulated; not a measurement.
{"material": "amorphous SiO₂/largely crystalline HfO₂ with an oxide layer of 50% Dy and 50% Ra", "family": "dipole layers between amorphous silica and largely crystalline hafnia", "design": {"dopant": "Dy", "codopant": "Ra", "share": 50}, "added_cations_1e14_per_cm2": {"Dy": 3.63, "Ra": 3.63}, "method": "Learned potentials made this structure. NEP89 quenched the two films, and PET-MAD relaxed them, and then, with every mass set to 25 u, melted the middle of the stack at 5000 K, held it at 3200 K for 4.5 ps, cooled it to 1400 K in 9 ps and then to 100 K, and relaxed it. r²SCAN in our DFT code at 500 eV (PAW, Γ point, dipole correction) then relaxed it for up to 12 steps, towards 0.12 eV/Å. Atoms tagged 0 stayed where the potentials put them, and those tagged 2 moved as one body. The undoped stacks' and crystalline oxides' values were calculated beforehand in our DFT code, with the same PAW files. A threshold shift is the vacuum step of a blank, which is the same stack with a layer of HfO₂, less this stack's. The learned potential is poor for open 4f shells, so it melted Y in place of Dy, and only the DFT relaxation tells the two apart. There Dy is trivalent, with its 4f electrons held in the core, so their levels are left out of the gap.", "check_against_measurements": "This method missed its check: for six elements, differences between mean shifts were 0.32 V off, where 0.25 was allowed and predicting no change gives 0.44. That supports a large change's direction, and not its size. The other quantities are unchecked. Measured with Dy alone, in other stacks: about −0.25 V from a 1 nm cap, of which an unknown share reached the interface (Van Elshocht et al., Journal of Vacuum Science and Technology B 27, 209, 2009). No measured shift was compared for Ra.", "limits": "There is no silicon channel, gate metal or fixed charge, and the layer was put at the interface by hand. The potentials have no explicit long-range electrostatics. PET-MAD's energies favour large dipoles more than r²SCAN's do, so it probably exaggerates differences between layers. The slab's free faces can set its gap. The melt's height is fixed by an assumed volume for each oxide, which the added thickness mostly repeats.", "note": "This is one small glass. Its step scatters from glass to glass by 0.6 to 1.2 V, depending on the layer, so only the mean of many is a prediction. A state's shares are as our DFT code divides it among the atoms, and another division would give other shares.", "caution": "Some of these results are doubtful; see the notes after them.", "zero_of_the_shifts": "The blank only adds HfO₂ to HfO₂, which should shift nothing, yet its vacuum step lies 0.26 ± 0.05 V from that of the stack with no layer, for an unknown cause. So the zero of these shifts is unsure by about that much, and those from the blank were mostly more negative than the measured ones.", "threshold_shift_of_all_cells_V": {"mean": -0.805, "standard_error": 0.084, "cells": 126, "mean_from_the_stack_with_no_layer": -0.534}, "r2SCAN": {"vacuum_step_hafnia_less_silica_eV": -0.551, "slab_gap_eV": 3.706, "highest_filled_state_shares": {"O": 0.95, "Si": 0.0, "Hf": 0.03, "Ra": 0.01, "Dy": 0.02}, "lowest_empty_state_shares": {"O": 0.4, "Si": 0.0, "Hf": 0.59, "Ra": 0.0, "Dy": 0.0}, "threshold_shift_V": -1.067, "largest_force_left_eV_per_angstrom": 0.096, "dopants": {"Dy": {"effective_coordination_number": 4.79, "oxygen_bond_angstrom": 2.213, "share_of_its_oxygens_on_Si": 0.63, "share_of_its_oxygens_on_Hf": 0.42}, "Ra": {"effective_coordination_number": 5.97, "oxygen_bond_angstrom": 2.82, "share_of_its_oxygens_on_Si": 0.38, "share_of_its_oxygens_on_Hf": 0.75}}, "Si_O_Si_bridges": 40, "oxygens_on_one_Si": 16, "O_O_bonds": 0}, "structure_from_the_learned_potentials": {"cell_angstrom": [10.5, 10.5, 30.0], "elements": "O O O O Si O Si O O O O O Si O O Si Si Si O Si Si O O O Si O Si O O Si O O O Si O O O O O Si Si O O Si O O O O O Si Si O O O O O O Si Si O Si O O O Si Si O O Si O O Si O O Hf Hf O O O O O O O O O Hf Hf O Hf O Hf Hf Hf Hf O O Hf O Hf O O O O O O O O Hf Hf O Hf Hf Hf O O O Hf O O O O O O Hf O Hf O O O O O O Hf Hf O O O Hf O O O O Hf Hf Ra O Dy O Dy O O Ra O O O Dy Dy Ra Ra O O O", "tags": "101100001101111010111001000011101101111100010001011101000000111001010010112112121122211212111222212212111212222211222221211211111212212111122212111111111111111111", "positions_angstrom": [[4.259, 8.569, 9.783], [8.443, 6.073, 7.95], [1.673, 3.91, 15.272], [4.656, 0.828, 10.088], [9.724, 2.888, 8.432], [2.887, 0.908, 8.136], [4.263, 3.494, 7.104], [10.034, 6.24, 5.94], [0.962, 9.22, 10.126], [9.896, 9.808, 12.15], [4.219, 4.968, 6.437], [6.649, 5.138, 12.474], [3.443, 1.789, 9.414], [5.267, 6.152, 10.395], [3.843, 7.324, 13.488], [7.697, 0.242, 5.961], [1.885, 1.551, 12.146], [8.454, 5.959, 6.317], [8.154, 1.423, 12.23], [6.478, 5.128, 10.87], [4.817, 8.646, 13.523], [3.634, 6.554, 8.299], [2.22, 6.694, 6.134], [2.402, 2.009, 10.648], [1.938, 1.7, 7.05], [7.77, 4.581, 5.727], [6.352, 8.117, 6.221], [4.83, 7.526, 6.077], [7.962, 5.683, 10.407], [9.499, 0.773, 12.814], [9.388, 0.505, 14.369], [3.028, 2.708, 6.348], [8.904, 8.852, 9.183], [9.192, 5.713, 9.364], [8.655, 2.882, 7.244], [9.123, 1.97, 9.594], [6.212, 7.989, 14.034], [0.117, 7.529, 18.905], [2.726, 2.326, 13.265], [1.127, 6.461, 11.223], [7.491, 9.409, 8.604], [9.236, 10.458, 5.518], [0.541, 7.594, 8.035], [0.886, 9.325, 11.736], [6.641, 9.567, 5.489], [3.904, 3.24, 8.696], [10.012, 4.357, 9.066], [6.638, 9.887, 9.931], [6.643, 8.289, 7.804], [3.977, 6.945, 9.804], [3.008, 3.209, 14.639], [5.086, 9.447, 12.068], [7.672, 0.173, 7.595], [1.06, 7.794, 12.278], [0.144, 10.117, 7.802], [0.609, 8.67, 5.634], [5.844, 3.1, 6.933], [0.024, 8.908, 8.883], [0.727, 7.261, 6.435], [7.322, 1.73, 5.409], [7.044, 0.45, 17.334], [6.345, 3.632, 10.326], [2.595, 6.615, 10.571], [1.306, 0.767, 5.878], [0.179, 10.134, 6.172], [5.061, 9.752, 10.505], [0.671, 2.4, 7.85], [8.095, 9.844, 16.725], [3.73, 6.478, 6.701], [7.495, 7.1, 5.675], [0.272, 1.796, 12.382], [7.357, 3.101, 6.316], [6.748, 4.901, 15.718], [1.681, 0.868, 15.578], [7.477, 7.268, 24.163], [1.209, 4.027, 20.42], [9.013, 5.632, 17.262], [8.625, 2.018, 24.591], [9.59, 3.293, 16.15], [8.951, 3.77, 22.778], [8.429, 3.999, 19.155], [9.624, 9.627, 20.57], [3.374, 5.515, 24.588], [0.977, 3.766, 22.585], [0.938, 9.018, 24.543], [0.712, 0.49, 20.292], [7.685, 3.902, 17.174], [8.626, 9.016, 24.591], [0.219, 4.895, 16.481], [6.225, 3.77, 22.578], [6.466, 7.384, 20.51], [3.529, 0.375, 15.928], [2.74, 7.5, 20.694], [7.477, 3.768, 24.164], [3.38, 9.022, 24.587], [6.184, 9.02, 24.532], [4.816, 9.02, 23.058], [10.325, 5.907, 14.728], [10.068, 9.019, 23.069], [3.38, 2.019, 24.587], [1.891, 6.549, 16.346], [3.696, 3.768, 22.77], [4.568, 8.47, 20.839], [6.002, 3.97, 18.485], [5.247, 5.567, 20.824], [3.701, 7.269, 22.778], [2.004, 2.106, 20.131], [4.816, 2.02, 23.057], [7.48, 0.267, 24.164], [0.936, 2.02, 24.546], [10.068, 2.019, 23.07], [2.23, 3.767, 24.168], [7.856, 0.465, 20.878], [10.279, 5.347, 20.952], [8.949, 7.272, 22.772], [6.18, 5.519, 24.535], [2.23, 7.268, 24.168], [6.227, 7.267, 22.576], [0.979, 7.271, 22.584], [3.098, 7.258, 18.793], [3.7, 0.271, 22.771], [2.522, 5.411, 20.649], [3.913, 2.402, 15.702], [2.234, 0.268, 24.169], [6.52, 2.019, 20.687], [9.229, 5.948, 19.314], [10.456, 8.925, 16.765], [9.774, 1.807, 21.004], [0.848, 4.543, 18.46], [0.932, 5.523, 24.536], [10.467, 0.401, 18.454], [8.622, 5.521, 24.587], [4.814, 5.518, 23.06], [6.727, 4.043, 20.36], [6.184, 2.021, 24.531], [7.55, 0.152, 18.902], [1.967, 9.337, 20.335], [1.641, 8.103, 17.581], [7.886, 7.59, 18.925], [8.953, 0.268, 22.778], [0.978, 0.267, 22.588], [6.228, 0.268, 22.578], [9.236, 9.13, 18.487], [10.064, 5.522, 23.063], [4.248, 0.336, 19.489], [7.747, 5.828, 20.749], [10.217, 1.058, 16.314], [1.07, 5.235, 12.228], [2.029, 6.11, 14.116], [2.878, 9.678, 17.398], [3.759, 4.601, 14.18], [8.795, 8.212, 14.783], [5.451, 0.265, 17.133], [10.321, 6.572, 10.236], [2.004, 10.399, 12.205], [7.209, 1.727, 10.36], [5.593, 5.803, 14.17], [9.231, 4.137, 13.135], [3.673, 4.842, 17.975], [4.164, 9.775, 14.453], [7.119, 9.15, 21.02], [7.557, 1.907, 16.897]]}, "structure_after_r2SCAN": {"cell_angstrom": [10.5, 10.5, 30.0], "elements": "O O O O Si O Si O O O O O Si O O Si Si Si O Si Si O O O Si O Si O O Si O O O Si O O O O O Si Si O O Si O O O O O Si Si O O O O O O Si Si O Si O O O Si Si O O Si O O Si O O Hf Hf O O O O O O O O O Hf Hf O Hf O Hf Hf Hf Hf O O Hf O Hf O O O O O O O O Hf Hf O Hf Hf Hf O O O Hf O O O O O O Hf O Hf O O O O O O Hf Hf O O O Hf O O O O Hf Hf Ra O Dy O Dy O O Ra O O O Dy Dy Ra Ra O O O", "tags": "101100001101111010111001000011101101111100010001011101000000111001010010112112121122211212111222212212111212222211222221211211111212212111122212111111111111111111", "positions_angstrom": [[4.254, 8.609, 9.777], [8.443, 6.073, 7.95], [1.584, 4.284, 15.242], [4.657, 0.864, 10.033], [9.724, 2.888, 8.432], [2.887, 0.908, 8.136], [4.263, 3.494, 7.104], [10.034, 6.24, 5.94], [0.939, 9.315, 10.115], [9.859, 10.018, 12.123], [4.219, 4.968, 6.437], [6.58, 5.227, 12.466], [3.432, 1.811, 9.412], [5.238, 6.204, 10.388], [3.731, 7.66, 13.52], [7.697, 0.242, 5.961], [1.849, 1.743, 12.149], [8.454, 5.959, 6.317], [8.131, 1.642, 12.203], [6.451, 5.176, 10.867], [4.759, 8.925, 13.553], [3.634, 6.554, 8.299], [2.22, 6.694, 6.134], [2.421, 2.103, 10.639], [1.938, 1.7, 7.05], [7.77, 4.581, 5.727], [6.352, 8.117, 6.221], [4.83, 7.526, 6.077], [7.948, 5.705, 10.402], [9.495, 1.006, 12.764], [9.397, 0.825, 14.329], [3.028, 2.708, 6.348], [8.901, 8.844, 9.165], [9.186, 5.716, 9.377], [8.655, 2.882, 7.244], [9.1, 1.946, 9.554], [6.138, 8.22, 14.034], [0.035, 8.016, 18.875], [2.661, 2.59, 13.242], [1.077, 6.574, 11.236], [7.491, 9.409, 8.604], [9.236, 10.458, 5.518], [0.541, 7.594, 8.035], [0.841, 9.494, 11.724], [6.641, 9.567, 5.489], [3.904, 3.24, 8.696], [10.012, 4.357, 9.066], [6.633, 9.902, 9.914], [6.643, 8.289, 7.804], [3.944, 6.989, 9.808], [2.899, 3.543, 14.6], [5.062, 9.628, 12.054], [7.672, 0.173, 7.595], [1.005, 7.953, 12.245], [0.144, 10.117, 7.802], [0.609, 8.67, 5.634], [5.844, 3.1, 6.933], [0.024, 8.908, 8.883], [0.727, 7.261, 6.435], [7.322, 1.73, 5.409], [6.971, 0.906, 17.31], [6.315, 3.689, 10.295], [2.552, 6.703, 10.568], [1.306, 0.767, 5.878], [0.179, 10.134, 6.172], [5.053, 9.805, 10.483], [0.671, 2.4, 7.85], [8.033, 10.306, 16.732], [3.73, 6.478, 6.701], [7.495, 7.1, 5.675], [0.243, 2.022, 12.304], [7.357, 3.101, 6.316], [6.749, 5.243, 15.602], [1.654, 1.256, 15.512], [7.394, 7.792, 24.129], [1.121, 4.535, 20.401], [8.922, 6.094, 17.23], [8.542, 2.542, 24.557], [9.526, 3.704, 16.146], [8.868, 4.294, 22.744], [8.348, 4.485, 19.157], [9.554, 10.145, 20.558], [3.292, 6.039, 24.555], [0.894, 4.29, 22.551], [0.855, 9.542, 24.51], [0.648, 1.014, 20.266], [7.612, 4.339, 17.162], [8.543, 9.54, 24.557], [0.128, 5.332, 16.472], [6.143, 4.294, 22.544], [6.4, 7.896, 20.484], [3.509, 0.759, 15.889], [2.671, 8.001, 20.655], [7.394, 4.292, 24.131], [3.298, 9.546, 24.554], [6.102, 9.544, 24.498], [4.734, 9.544, 23.024], [10.256, 6.295, 14.722], [9.986, 9.543, 23.035], [3.297, 2.543, 24.553], [1.804, 6.966, 16.324], [3.613, 4.292, 22.736], [4.505, 8.969, 20.806], [5.942, 4.501, 18.43], [5.164, 6.09, 20.783], [3.618, 7.793, 22.744], [1.939, 2.622, 20.101], [4.733, 2.544, 23.024], [7.397, 0.791, 24.13], [0.853, 2.544, 24.512], [9.985, 2.544, 23.036], [2.147, 4.291, 24.134], [7.757, 0.973, 20.846], [10.193, 5.864, 20.932], [8.866, 7.796, 22.739], [6.097, 6.043, 24.501], [2.147, 7.792, 24.135], [6.144, 7.791, 22.542], [0.896, 7.795, 22.55], [3.006, 7.728, 18.77], [3.617, 0.795, 22.737], [2.433, 5.91, 20.641], [3.835, 2.799, 15.682], [2.152, 0.792, 24.136], [6.393, 2.537, 20.663], [9.149, 6.433, 19.287], [10.42, 9.447, 16.763], [9.703, 2.325, 20.979], [0.724, 5.054, 18.464], [0.85, 6.047, 24.502], [10.366, 0.918, 18.446], [8.54, 6.045, 24.554], [4.731, 6.042, 23.026], [6.63, 4.561, 20.315], [6.101, 2.545, 24.498], [7.432, 0.651, 18.893], [1.882, 9.834, 20.307], [1.583, 8.545, 17.537], [7.813, 8.094, 18.906], [8.87, 0.792, 22.744], [0.896, 0.792, 22.555], [6.145, 0.792, 22.544], [9.184, 9.622, 18.48], [9.981, 6.046, 23.03], [4.21, 0.792, 19.517], [7.669, 6.338, 20.729], [10.19, 1.416, 16.272], [0.991, 5.394, 12.277], [1.924, 6.42, 14.101], [2.833, 10.097, 17.35], [3.651, 4.915, 14.083], [8.688, 8.536, 14.853], [5.385, 0.706, 17.095], [10.299, 6.636, 10.202], [1.945, 10.578, 12.215], [7.182, 1.783, 10.358], [5.51, 6.053, 14.091], [9.106, 4.31, 13.386], [3.568, 5.304, 17.92], [4.197, 10.137, 14.436], [7.063, 9.653, 21.023], [7.457, 2.364, 16.856]]}, "notes_on_the_results": {"known_limit": "Where our DFT code holds a lanthanide's 4f shell in the core, it uses pslibrary's PAW files with an added f projector. That projector was set by agreement with VASP, so a repeat in VASP isn't wholly independent. "}, "run_times": ["melt and quench of 2 cells with the learned potential PET-MAD, 64 runs (162 atoms): 3,016 to 5,166 s each on 4 vCPUs (AMD EPYC, Intel Xeon).", "r²SCAN relaxation in our DFT code, 126 runs (162 atoms): 286 to 3,027 s each on 16 vCPUs (AMD EPYC, Intel Xeon).", "HSE06 single point in our DFT code, 4 runs (162 atoms): 567 to 840 s each on 16 vCPUs (AMD EPYC)."]}